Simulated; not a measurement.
{"formula": "K2BaCeS4", "space_group": "Imma", "property": "band gap", "method": {"name": "HSE06, without phonons or spin–orbit coupling, but for the values that name the coupling", "program": "dft", "known_error": "In our three tests on gaps that end in an empty f level, HSE06 without spin–orbit coupling lay 0 to 1.1 eV above the measured optical gap."}, "notes": ["The change that spin–orbit coupling makes to the gap is from HSE06 made self-consistent with it.", "Coordinates of k are in the reciprocal axes of the conventional cell.", "The remaining notes are on the crystal's structure and ground state.", "r²SCAN leaves the 4f electron of trivalent Ce at the Fermi level, which can make an insulator a metal. A partly filled 4f shell has several states in r²SCAN, and a calculation can end in one that is up to 0.1 eV per atom above the lowest."], "caution": "The crystal's structure or ground state is in some doubt; see the notes after the results.", "values": {"band_gap_eV": 1.99, "gap_type": "indirect, but nearly direct", "valence_top_at": "zone-boundary point k = (0, 0, 1)", "conduction_bottom_at": "zone-boundary point k = (0, 0.5, 0.5)", "least_direct_gap_eV": 2.0, "least_direct_gap_at": "zone-boundary point k = (0, 0, 1)", "band_gap_with_spin_orbit_eV": 1.89, "gap_type_with_spin_orbit": "direct", "conduction_bottom_with_spin_orbit_at": "zone-boundary point k = (0, 0, 1)", "least_direct_gap_with_spin_orbit_eV": 1.89}, "structure": {"cell": {"a": 8.514, "b": 8.906, "c": 12.368}, "sites": [["K", "4a", 0, 0, 0], ["K", "4c", 0.25, 0.25, 0.25], ["Ba", "4b", 0, 0, 0.5], ["Ce", "4d", 0.25, 0.25, 0.75], ["S", "8h", 0, 0.0417, 0.7492], ["S", "8i", 0.2471, 0.25, 0.5321]], "relaxed_in": "r²SCAN+rVV10", "starting_structure": "a calculated one from the Alexandria database"}, "ground_state": {"method": "r²SCAN+rVV10", "program": "dft", "energy_above_hull_meV_per_atom": 33, "band_gap_eV": 1.08, "magnetic_order": "none"}, "notes_on_the_results": {"notes": ["The remaining notes are on the crystal's structure and ground state.", "Its Ce comes out tetravalent, with no moment, which is doubtful in a compound without N, O, F or Cl: in our tests Ce was trivalent in all 30 such compounds that had a gap and a measured structure, though most of their formulas ask for that. So the real crystal, if it exists, may have moments on Ce, and then a narrower gap or none, whatever the method's usual error."]}, "run_times": {"this_property": ["HSE06 single point with band energies (16 atoms, 45 k-points, bands at 5 k-points): 2.3 min on 32 vCPUs (Intel Xeon).", "HSE06 single point with band energies (16 atoms, 2×2×2 k-mesh, bands at 1 k-point): 56 s on 16 vCPUs (Intel Xeon).", "r²SCAN+SOC single point with band energies (16 atoms, 16 k-points, with a search for the band edges over many further k-points): 36 s on 16 vCPUs (Intel Xeon).", "HSE06+SOC single point (16 atoms, 2×2×2 k-mesh): 7.3 min on 16 vCPUs (Intel Xeon).", "r²SCAN single point, 2 runs (16 atoms): 14 s (3×3×3 k-mesh) and 28 s (108 k-points) on 4 vCPUs (Intel Xeon).", "r²SCAN single point with band energies, 2 runs (16 atoms, 3×3×3 k-mesh): 12 s (bands at 29 k-points) and 14 s (bands at 56 k-points) on 16 vCPUs (Intel Xeon).", "r²SCAN single point with band energies (16 atoms, 3×3×3 k-mesh, bands at 11 k-points): 13 s on 4 vCPUs (AMD EPYC).", "Together these used 3.7 vCPU-hours."]}}